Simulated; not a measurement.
{"formula": "AgPdO3", "space_group": "Cmmm", "property": "magnetic moments under pressure", "method": {"name": "r²SCAN, from cells of slightly less and more volume with the shape and atoms relaxed, at 0 K", "program": "dft", "known_error": "In our tests of r²SCAN on three strongly magnetic metals, the net moment's fall with pressure was within 12% of the measured one in two of them, but three times too small in YFe₂, and in 29 crystals whose d ln m/d ln V was 1 or more, another meta-GGA found no magnetic order in half, and typically differed by a factor of two in the rest."}, "notes": ["The remaining notes are on the crystal's structure and ground state.", "Without a U, r²SCAN can turn an insulating oxide or halide with moments into a metal.", "r²SCAN can give a metal moments that are too large, or that the real one lacks, and can choose the wrong order."], "caution": "The crystal's structure or ground state is in some doubt; see the notes after the results.", "values": {"log_moment_slope_with_log_volume": 2.26, "hydrostatic_bulk_modulus_GPa": 176}, "structure": {"cell": {"a": 7.269, "b": 10.447, "c": 3.099}, "sites": [["Ag", "2a", 0, 0, 0], ["Ag", "2b", 0.5, 0, 0], ["Pd", "4f", 0.25, 0.25, 0.5], ["O", "4j", 0, 0.165, 0.5], ["O", "8p", 0.2051, 0.3682, 0]], "relaxed_in": "r²SCAN", "starting_structure": "a guess, made by putting other elements into another crystal's structure, and relaxing or resizing it with learned potentials"}, "ground_state": {"method": "r²SCAN", "program": "dft", "energy_above_hull_meV_per_atom": 12, "magnetic_order": "ferromagnetic", "kind_of_order_is_decided_in_this_method": false}, "notes_on_the_results": {"notes": ["With 2% less and more volume (steps of 0.02 in ln V), and the shape and atoms relaxed, in the same magnetic order, the pressure changes by +3.69 and −3.36 GPa, which is a bulk modulus of 176 GPa. Each 1% of volume changes a by 0.30%, b by 0.25% and c by 0.45%.", "The integral of the spin density's size, which is 0.07 μB per atom, changes by −5.18% when squeezed and by +3.84% when stretched, so d ln m/d ln V is 2.26. The net moment changes by −0.015 and +0.011 μB per formula unit.", "The remaining notes are on the crystal's structure and ground state.", "The magnetic order is undecided, since the lowest states are too close to rank with confidence."]}, "run_times": {"this_property": ["r²SCAN relaxation in a fixed cell, 6 runs (10 atoms, 768 k-points, spin-polarised): from 18 s (1 step) to 34 s (3 steps) on 16 vCPUs (AMD EPYC), summing to 2.8 min."]}}